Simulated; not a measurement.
{"formula": "La3Au2Sn4", "space_group": "C2/m", "property": "electric field gradients and quadrupole couplings", "method": {"name": "r²SCAN", "program": "dft", "known_error": "These runs use's own PAW data, which differ from the ground state's."}, "notes": ["The gradients are for atoms at rest. Vzz is the tensor's principal value of largest size. A coupling is the size of eQVzz/h, for the isotope's tabulated quadrupole moment Q (Stone, IAEA, INDC(NDS)-0833, 2021). A site's number counts its element's sites in the structure's order.", "Spin–orbit coupling is left out, which can move the gradients at and beside Au and Sn. In our tests it moved some heavy elements' by next to nothing, and Bi's in Bi₂Se₃ by over half."], "caution": "Some of these results are doubtful; see the notes after them.", "structure": {"cell": {"a": 12.025, "b": 4.694, "c": 9.204, "beta": 102.75}, "sites": [["La", "2a", 0, 0, 0], ["La", "4i", 0.3321, 0, 0.3372], ["Au", "4i", 0.3654, 0, 0.6931], ["Sn", "4i", 0.0441, 0, 0.3688], ["Sn", "4i", 0.3031, 0, 0.9576]], "relaxed_in": "r²SCAN", "starting_structure": "a calculated one from the Alexandria database"}, "values": {"sites": {"La1": {"Vzz_1e21_V_per_m2": 3.4, "asymmetry": 0.06, "isotope": "139La", "quadrupole_coupling_size_MHz": 16.9, "highest_NQR_line_MHz": 3.63}, "La2": {"Vzz_1e21_V_per_m2": -2.02, "asymmetry": 0.35, "isotope": "139La", "quadrupole_coupling_size_MHz": 10.1, "highest_NQR_line_MHz": 2.13}, "Au": {"Vzz_1e21_V_per_m2": 21.5, "asymmetry": 0.3, "Vzz_axis": "at 74° to its shortest bond (to Sn)", "isotope": "197Au", "quadrupole_coupling_size_MHz": 284, "highest_NQR_line_MHz": 144}, "Sn1": {"Vzz_1e21_V_per_m2": 9.26, "asymmetry": 0.4}, "Sn2": {"Vzz_1e21_V_per_m2": 11.8, "asymmetry": 0.92}}}, "ground_state": {"method": "r²SCAN", "program": "dft", "energy_above_hull_meV_per_atom": 26, "magnetic_order": "none"}, "notes_on_the_results": {"notes": ["By Löwdin's projections in the DFT code, Au's d orbitals hold 9.60 electrons, and dxy + dx²−y² − (dxz + dyz)/2 − dz² is −0.07, with z along the axis of Vzz. These counts move charge from anions to cations, so they compare only between sites with like neighbours, and to about 0.03 electron. A positive imbalance makes Vzz more positive, but uneven p orbitals, which aren't counted, often outweigh it.", "The gradient at Au is less sure than the known error says. Those of linear gold(I) were 11 to 38% too small, and those of square-planar gold(III) up to 1.9 mm/s off, most of all where the measured one is near zero.", "At La1, La2, Sn1 and Sn2, a coarser mesh of k-points may change the gradient by up to a quarter, or by 0.04 × 10²¹ V/m² where it is small.", "Where the asymmetry is near 1, Vzz's sign and axis say little.", "The remaining notes are on the crystal's structure and ground state.", "The crystal's relaxation moved far from the starting structure."]}, "run_times": {"this_property": ["r²SCAN single point with electric field gradients (9 atoms, 1,620 k-points): 70 s on 16 vCPUs (Intel Xeon).", "r²SCAN single point with electric field gradients on a coarser k-mesh as a check (9 atoms, 768 k-points): 2.9 min on 4 vCPUs (Intel Xeon).", "r²SCAN single point (9 atoms, 384 k-points): 35 s on 16 vCPUs (Intel Xeon).", "Together these used 40 vCPU-minutes."]}}